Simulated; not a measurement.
{"material": "Pb(001) on YB₆(111) (calcium hexaboride structure)", "family": "metal films on borides", "design": {"metal": "Pb(001)", "substrate": "YB6(111)"}, "interface": "Pb(001) on YB₆(111) (calcium hexaboride structure)", "metal_structure": "fcc", "model": "A clean film on a clean face, at 0 K. It is strained to a common cell with at least six of its atoms to a layer, and never to a smaller one or a multiple of that, even where the two lattices match, so it usually meets the face at many different sites. The work of adhesion is the work to part them, or twice the metal's surface energy if that is less. The contact angle follows from it by the Young–Dupré equation.", "method": "r²SCAN+rVV10 with PAW at 450 eV, in the DFT code. The learned potential PET-MAD searched for the face's reconstruction and the film's placing, and DFT relaxed the lowest that it found, with the ceramic's lower half held and the film's outer layers rigid. There is no dipole correction. Each material's crystal and surface energy, and an insulator's band edges, were calculated once beforehand, and aren't among this design's timed runs.", "check_against_measurements": {"summary": "The work of adhesion was compared with published wetting, mostly read at second hand (Samsonov 1973, Passerone 2006 and 2007, and others). Nearly all is of liquid drops, whose works were divided by 0.78, the median ratio of the liquids' measured tensions to the calculated surface energies. On 18 pairs, changes were 1.21 J/m² off, against 1.36 for predicting none. All 18 were calculated to wet fully, though 13 were measured at over 90°, perhaps on oxidised faces. Each value is then twice the metal's surface energy, whatever the substrate. With one disputed pair, Cu on TiB₂, the method is no better than predicting no change. The height is unchecked. Those pairs are all on TiB₂, ZrB₂ and HfB₂, so the other borides are unchecked, as are films of Sb, Bi and compounds.", "properties": {"work of adhesion": {"bar": "missed, with an error in a change of 1.21 J/m² where at most 0.45 was allowed, and 55% of signs right where 80% were needed", "least_change_taken_as_resolved": "1.3 J/m²"}}}, "work_of_adhesion_J_per_m2": 0.68, "work_to_part_J_per_m2": 0.68, "work_to_part_before_sides_relax_J_per_m2": 0.78, "work_to_part_by_PET_MAD_J_per_m2": 0.42, "given_back_as_sides_relax_J_per_m2": {"film": 0.06, "ceramic": 0.04}, "contact_angle_degrees": 63, "metal_surface_energy_J_per_m2": 0.47, "ceramic_surface_energy_mean_of_both_faces_J_per_m2": 1.6, "first_layer_above_highest_ceramic_atom_angstrom": 2.37, "first_layer_to_nearest_ceramic_atom": {"Pb–B": {"least_angstrom": 2.69, "mean_angstrom": 2.91, "film_atoms": 12, "film_atoms_near_the_least": 9, "near_means_within_angstrom": 0.35}, "Pb–Y": {"least_angstrom": 3.36, "mean_angstrom": 3.69, "film_atoms": 12, "film_atoms_near_the_least": 7, "near_means_within_angstrom": 0.35}}, "in_the_top_angstrom_of_a_cell_of_the_bare_face": "6 B and 1 Y", "area_angstrom2": 144.5, "film_principal_strains": [0.0098, -0.0284], "angle_as_laid_between_film_shortest_in_plane_bond_and_face_shortest_repeat_degrees": 13.9, "k_mesh": [3, 2, 1], "crystals": ["YB₆ is indexed in Pm-3m, with a = 4.084 Å, as DFT relaxed it. It started from the Materials Project's entry mp-2203, which PET-MAD relaxed first."], "structure_relaxed_by_PET_MAD": {"cell_angstrom": [[8.664, 5.002, 0.0], [-2.888, 15.007, 0.0], [0.0, 0.0, 29.055]], "elements": ["B", "B", "B", "B", "B", "B", "B", "B", "B", "B", "B", "B", "B", "B", "B", "Y", "Y", "Y", "Y", "Y", "B", "B", "B", "B", "B", "B", "B", "B", "B", "B", "B", "B", "B", "B", "B", "B", "B", "B", "B", "B", "B", "B", "B", "B", "B", "B", "B", "B", "B", "B", "Y", "Y", "Y", "Y", "Y", "B", "B", "B", "B", "B", "B", "B", "B", "B", "B", "B", "B", "B", "B", "B", "B", "B", "B", "B", "B", "B", "B", "B", "B", "B", "B", "B", "B", "B", "B", "Y", "Y", "Y", "Y", "Y", "B", "B", "B", "B", "B", "B", "B", "B", "B", "B", "B", "B", "B", "B", "B", "B", "B", "B", "B", "B", "B", "B", "B", "B", "B", "B", "B", "B", "B", "B", "Y", "Y", "Y", "Y", "Y", "B", "B", "B", "B", "B", "B", "B", "B", "B", "B", "B", "B", "B", "B", "B", "Pb", "Pb", "Pb", "Pb", "Pb", "Pb", "Pb", "Pb", "Pb", "Pb", "Pb", "Pb", "Pb", "Pb", "Pb", "Pb", "Pb", "Pb", "Pb", "Pb", "Pb", "Pb", "Pb", "Pb", "Pb", "Pb", "Pb", "Pb", "Pb", "Pb", "Pb", "Pb", "Pb", "Pb", "Pb", "Pb", "Pb", "Pb", "Pb", "Pb", "Pb", "Pb", "Pb", "Pb", "Pb", "Pb", "Pb", "Pb"], "positions_angstrom": [[3.692, 14.544, 5.501], [-2.084, 14.544, 5.501], [3.692, 4.54, 5.501], [6.58, 9.542, 5.501], [0.804, 9.542, 5.501], [-0.802, 9.541, 5.502], [2.086, 14.543, 5.502], [4.974, 19.545, 5.502], [2.086, 4.538, 5.502], [4.974, 9.541, 5.502], [5.777, 10.932, 5.5], [0.0, 10.932, 5.5], [2.888, 15.934, 5.5], [0.0, 0.928, 5.5], [2.888, 5.93, 5.5], [2.886, 11.676, 6.113], [5.774, 16.678, 6.113], [2.886, 1.671, 6.113], [5.774, 6.673, 6.113], [-0.002, 6.673, 6.113], [4.915, 13.837, 6.274], [-0.861, 13.837, 6.274], [4.915, 3.833, 6.274], [7.803, 8.835, 6.274], [2.027, 8.835, 6.274], [6.638, 13.837, 6.275], [0.862, 13.837, 6.275], [6.638, 3.832, 6.275], [0.862, 3.832, 6.275], [3.75, 8.835, 6.275], [5.776, 12.345, 6.273], [0.0, 12.345, 6.273], [2.888, 17.347, 6.273], [0.0, 2.34, 6.273], [2.888, 7.342, 6.273], [6.645, 12.837, 7.724], [0.869, 12.837, 7.724], [3.757, 17.839, 7.724], [0.869, 2.832, 7.724], [3.757, 7.835, 7.724], [4.907, 12.837, 7.724], [-0.87, 12.837, 7.724], [4.907, 2.833, 7.724], [7.795, 7.835, 7.724], [2.018, 7.835, 7.724], [5.776, 14.343, 7.724], [0.0, 14.343, 7.724], [5.776, 4.338, 7.724], [0.0, 4.338, 7.724], [2.888, 9.341, 7.724], [0.0, 10.012, 8.303], [2.888, 15.014, 8.303], [0.0, 0.007, 8.303], [2.888, 5.01, 8.303], [5.776, 10.012, 8.303], [2.018, 12.174, 8.683], [4.906, 17.176, 8.683], [2.018, 2.17, 8.683], [4.906, 7.172, 8.683], [-0.87, 7.172, 8.683], [3.758, 12.174, 8.683], [-2.018, 12.174, 8.683], [3.758, 2.17, 8.683], [6.646, 7.172, 8.683], [0.87, 7.172, 8.683], [2.888, 10.667, 8.683], [5.776, 15.67, 8.683], [0.0, 15.67, 8.683], [5.776, 5.665, 8.683], [0.0, 5.665, 8.683], [3.782, 11.154, 10.095], [-2.018, 11.187, 10.102], [0.887, 16.163, 10.097], [6.64, 6.17, 10.104], [0.872, 6.173, 10.1], [2.02, 11.163, 10.105], [4.903, 16.174, 10.106], [2.021, 1.166, 10.105], [4.886, 6.159, 10.094], [-0.865, 6.168, 10.103], [2.901, 12.668, 10.102], [5.77, 17.707, 10.094], [2.892, 2.672, 10.099], [5.77, 7.673, 10.1], [-0.002, 7.695, 10.096], [5.778, 13.425, 10.647], [0.083, 13.297, 10.643], [2.893, 18.412, 10.585], [-0.006, 3.328, 10.756], [2.864, 8.334, 10.566], [4.945, 10.49, 11.038], [-0.877, 10.529, 11.05], [2.041, 15.486, 11.04], [7.788, 5.542, 11.064], [2.004, 5.491, 11.047], [0.856, 10.529, 11.053], [3.77, 15.484, 11.057], [0.858, 0.537, 11.059], [3.731, 5.492, 11.033], [6.674, 10.483, 11.059], [2.899, 13.984, 11.052], [5.77, 19.047, 11.038], [2.87, 3.993, 11.046], [5.802, 8.984, 11.058], [-0.012, 9.031, 11.038], [3.757, 14.466, 12.511], [-2.037, 14.55, 12.493], [3.732, 4.492, 12.494], [6.672, 9.478, 12.515], [0.845, 9.545, 12.499], [-0.884, 9.525, 12.495], [2.027, 14.482, 12.495], [4.903, 19.541, 12.499], [2.004, 4.492, 12.496], [4.937, 9.492, 12.496], [5.813, 10.976, 12.492], [-0.028, 11.029, 12.505], [2.912, 15.966, 12.497], [-0.012, 1.036, 12.516], [2.865, 5.987, 12.492], [3.016, 11.568, 12.741], [5.75, 16.847, 12.745], [0.128, 16.621, 12.757], [5.591, 6.638, 12.752], [-0.004, 6.823, 12.759], [4.961, 13.743, 13.312], [-0.846, 13.854, 13.32], [4.946, 3.761, 13.262], [7.868, 8.841, 13.42], [2.051, 8.818, 13.285], [6.613, 13.763, 13.312], [0.78, 13.852, 13.31], [3.705, 18.78, 13.265], [0.848, 3.818, 13.396], [3.683, 8.822, 13.255], [5.812, 12.353, 13.327], [-0.052, 12.431, 13.309], [2.888, 17.373, 13.29], [0.048, 2.39, 13.418], [2.854, 7.408, 13.254], [12.4, 13.056, 15.849], [11.179, 9.759, 15.732], [10.236, 6.445, 15.781], [10.772, 20.73, 15.768], [9.904, 17.356, 15.71], [8.911, 13.941, 15.762], [7.833, 10.616, 15.775], [15.736, 12.412, 15.696], [14.626, 9.212, 15.837], [6.45, 18.149, 15.862], [14.218, 19.895, 15.714], [13.181, 16.517, 15.848], [14.393, 14.433, 18.452], [13.384, 11.046, 18.517], [12.462, 7.727, 18.267], [12.903, 21.913, 18.347], [12.029, 18.575, 18.317], [11.01, 15.196, 18.346], [10.049, 11.898, 18.271], [9.103, 8.566, 18.188], [8.155, 5.214, 18.462], [8.687, 19.382, 18.261], [7.68, 16.104, 18.319], [6.707, 12.804, 18.264], [12.211, 13.149, 21.078], [11.248, 9.814, 21.078], [10.286, 6.479, 21.078], [10.767, 20.652, 21.078], [9.804, 17.317, 21.078], [8.842, 13.982, 21.078], [7.879, 10.648, 21.078], [15.58, 12.315, 21.078], [14.618, 8.98, 21.078], [6.435, 18.151, 21.078], [14.136, 19.818, 21.078], [13.174, 16.484, 21.078], [14.377, 14.399, 23.555], [13.414, 11.064, 23.555], [12.452, 7.73, 23.555], [12.933, 21.903, 23.555], [11.97, 18.568, 23.555], [11.008, 15.233, 23.555], [10.045, 11.898, 23.555], [9.082, 8.563, 23.555], [8.12, 5.229, 23.555], [8.601, 19.402, 23.555], [7.638, 16.067, 23.555], [6.676, 12.732, 23.555]]}, "structure_relaxed_by_DFT": {"cell_angstrom": [[8.664, 5.002, 0.0], [-2.888, 15.007, 0.0], [0.0, 0.0, 29.055]], "elements": ["B", "B", "B", "B", "B", "B", "B", "B", "B", "B", "B", "B", "B", "B", "B", "Y", "Y", "Y", "Y", "Y", "B", "B", "B", "B", "B", "B", "B", "B", "B", "B", "B", "B", "B", "B", "B", "B", "B", "B", "B", "B", "B", "B", "B", "B", "B", "B", "B", "B", "B", "B", "Y", "Y", "Y", "Y", "Y", "B", "B", "B", "B", "B", "B", "B", "B", "B", "B", "B", "B", "B", "B", "B", "B", "B", "B", "B", "B", "B", "B", "B", "B", "B", "B", "B", "B", "B", "B", "Y", "Y", "Y", "Y", "Y", "B", "B", "B", "B", "B", "B", "B", "B", "B", "B", "B", "B", "B", "B", "B", "B", "B", "B", "B", "B", "B", "B", "B", "B", "B", "B", "B", "B", "B", "B", "Y", "Y", "Y", "Y", "Y", "B", "B", "B", "B", "B", "B", "B", "B", "B", "B", "B", "B", "B", "B", "B", "Pb", "Pb", "Pb", "Pb", "Pb", "Pb", "Pb", "Pb", "Pb", "Pb", "Pb", "Pb", "Pb", "Pb", "Pb", "Pb", "Pb", "Pb", "Pb", "Pb", "Pb", "Pb", "Pb", "Pb", "Pb", "Pb", "Pb", "Pb", "Pb", "Pb", "Pb", "Pb", "Pb", "Pb", "Pb", "Pb", "Pb", "Pb", "Pb", "Pb", "Pb", "Pb", "Pb", "Pb", "Pb", "Pb", "Pb", "Pb"], "positions_angstrom": [[3.692, 14.544, 5.501], [-2.084, 14.544, 5.501], [3.692, 4.54, 5.501], [6.58, 9.542, 5.501], [0.804, 9.542, 5.501], [-0.802, 9.541, 5.502], [2.086, 14.543, 5.502], [4.974, 19.545, 5.502], [2.086, 4.538, 5.502], [4.974, 9.541, 5.502], [5.777, 10.932, 5.5], [0.0, 10.932, 5.5], [2.888, 15.934, 5.5], [0.0, 0.928, 5.5], [2.888, 5.93, 5.5], [2.886, 11.676, 6.113], [5.774, 16.678, 6.113], [2.886, 1.671, 6.113], [5.774, 6.673, 6.113], [-0.002, 6.673, 6.113], [4.915, 13.837, 6.274], [-0.861, 13.837, 6.274], [4.915, 3.833, 6.274], [7.803, 8.835, 6.274], [2.027, 8.835, 6.274], [6.638, 13.837, 6.275], [0.862, 13.837, 6.275], [6.638, 3.832, 6.275], [0.862, 3.832, 6.275], [3.75, 8.835, 6.275], [5.776, 12.345, 6.273], [0.0, 12.345, 6.273], [2.888, 17.347, 6.273], [0.0, 2.34, 6.273], [2.888, 7.342, 6.273], [6.645, 12.837, 7.724], [0.869, 12.837, 7.724], [3.757, 17.839, 7.724], [0.869, 2.832, 7.724], [3.757, 7.835, 7.724], [4.907, 12.837, 7.724], [-0.87, 12.837, 7.724], [4.907, 2.833, 7.724], [7.795, 7.835, 7.724], [2.018, 7.835, 7.724], [5.776, 14.343, 7.724], [0.0, 14.343, 7.724], [5.776, 4.338, 7.724], [0.0, 4.338, 7.724], [2.888, 9.341, 7.724], [0.0, 10.012, 8.303], [2.888, 15.014, 8.303], [0.0, 0.007, 8.303], [2.888, 5.01, 8.303], [5.776, 10.012, 8.303], [2.018, 12.174, 8.683], [4.906, 17.176, 8.683], [2.018, 2.17, 8.683], [4.906, 7.172, 8.683], [-0.87, 7.172, 8.683], [3.758, 12.174, 8.683], [-2.018, 12.174, 8.683], [3.758, 2.17, 8.683], [6.646, 7.172, 8.683], [0.87, 7.172, 8.683], [2.888, 10.667, 8.683], [5.776, 15.67, 8.683], [0.0, 15.67, 8.683], [5.776, 5.665, 8.683], [0.0, 5.665, 8.683], [3.772, 11.156, 10.104], [-2.018, 11.181, 10.108], [0.88, 16.164, 10.102], [6.642, 6.163, 10.105], [0.867, 6.174, 10.102], [2.018, 11.167, 10.108], [4.902, 16.175, 10.107], [2.019, 1.165, 10.109], [4.891, 6.158, 10.093], [-0.872, 6.168, 10.109], [2.898, 12.673, 10.106], [5.772, 17.699, 10.102], [2.89, 2.67, 10.1], [5.771, 7.671, 10.106], [-0.005, 7.689, 10.102], [5.767, 13.359, 10.501], [-0.001, 13.316, 10.51], [2.903, 18.326, 10.457], [-0.013, 3.327, 10.578], [2.888, 8.353, 10.471], [4.923, 10.49, 11.064], [-0.878, 10.527, 11.069], [2.026, 15.496, 11.059], [7.791, 5.531, 11.072], [2.0, 5.501, 11.053], [0.864, 10.521, 11.065], [3.766, 15.5, 11.065], [0.868, 0.526, 11.074], [3.734, 5.492, 11.033], [6.663, 10.49, 11.075], [2.901, 13.99, 11.066], [5.772, 19.03, 11.061], [2.873, 3.989, 11.05], [5.796, 8.982, 11.075], [-0.011, 9.018, 11.058], [3.756, 14.488, 12.517], [-2.031, 14.536, 12.511], [3.728, 4.494, 12.485], [6.661, 9.479, 12.528], [0.854, 9.528, 12.504], [-0.875, 9.514, 12.506], [2.023, 14.496, 12.503], [4.907, 19.529, 12.507], [1.999, 4.492, 12.482], [4.923, 9.49, 12.509], [5.794, 10.981, 12.51], [-0.017, 11.019, 12.517], [2.902, 15.988, 12.505], [-0.011, 1.031, 12.523], [2.867, 5.989, 12.485], [2.947, 11.618, 12.709], [5.748, 16.762, 12.706], [0.094, 16.66, 12.728], [5.612, 6.56, 12.684], [0.014, 6.761, 12.728], [4.969, 13.773, 13.32], [-0.837, 13.839, 13.348], [4.941, 3.78, 13.27], [7.87, 8.858, 13.435], [2.046, 8.802, 13.316], [6.614, 13.766, 13.328], [0.79, 13.852, 13.329], [3.691, 18.792, 13.278], [0.837, 3.817, 13.375], [3.675, 8.811, 13.283], [5.792, 12.367, 13.342], [-0.025, 12.425, 13.324], [2.868, 17.386, 13.311], [0.058, 2.387, 13.432], [2.853, 7.395, 13.274], [12.427, 13.095, 15.879], [11.296, 9.837, 15.769], [10.251, 6.476, 15.778], [10.76, 20.679, 15.835], [9.943, 17.317, 15.767], [8.882, 13.944, 15.814], [7.849, 10.628, 15.792], [15.737, 12.388, 15.643], [14.67, 9.184, 15.874], [6.424, 18.163, 15.847], [14.204, 19.955, 15.766], [13.163, 16.438, 15.859], [14.416, 14.431, 18.417], [13.42, 11.069, 18.475], [12.492, 7.727, 18.262], [12.925, 21.942, 18.347], [12.038, 18.567, 18.273], [11.048, 15.217, 18.344], [10.082, 11.923, 18.264], [9.116, 8.594, 18.069], [8.18, 5.218, 18.432], [8.656, 19.361, 18.168], [7.688, 16.11, 18.286], [6.664, 12.818, 18.168], [12.238, 13.16, 20.939], [11.276, 9.825, 20.939], [10.313, 6.49, 20.939], [10.794, 20.663, 20.939], [9.831, 17.328, 20.939], [8.869, 13.994, 20.939], [7.906, 10.659, 20.939], [15.608, 12.326, 20.939], [14.645, 8.991, 20.939], [6.462, 18.162, 20.939], [14.164, 19.83, 20.939], [13.201, 16.495, 20.939], [14.404, 14.41, 23.416], [13.442, 11.076, 23.416], [12.479, 7.741, 23.416], [12.96, 21.914, 23.416], [11.998, 18.579, 23.416], [11.035, 15.244, 23.416], [10.072, 11.909, 23.416], [9.109, 8.574, 23.416], [8.147, 5.24, 23.416], [8.628, 19.413, 23.416], [7.665, 16.078, 23.416], [6.703, 12.743, 23.416]]}, "run_times": ["search of a film's placings with PET-MAD (188 atoms): 113 s on 16 vCPUs (AMD EPYC).", "r²SCAN+rVV10 relaxation of a slab, 5 runs (48 to 188 atoms): 92 to 1,303 s each on 16 vCPUs (Intel Xeon)."]}